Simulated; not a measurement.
{"formula": "K3SiF7", "space_group": "P4/mbm", "property": "electric field gradients and quadrupole couplings", "method": {"name": "r²SCAN", "program": "dft", "known_error": "In our tests on 74 crystals, 83 quadrupole couplings of various elements lay typically 10% from the measured ones, and within 25% four times in five, though small ones can be far off."}, "notes": ["The gradients are for atoms at rest. Vzz is the tensor's principal value of largest size. A coupling is the size of eQVzz/h, for the isotope's tabulated quadrupole moment Q (Stone, IAEA, INDC(NDS)-0833, 2021). A site's number counts its element's sites in the structure's order.", "The remaining notes are on the crystal's structure and ground state.", "The gap of a halide in r²SCAN is typically 25 to 35% too narrow, by our tests."], "caution": "Some of these results are doubtful; see the notes after them.", "structure": {"cell": {"a": 7.623, "c": 5.521}, "sites": [["K", "2a", 0, 0, 0], ["K", "4h", 0.1919, 0.6919, 0.5], ["Si", "2d", 0, 0.5, 0], ["F", "2b", 0, 0, 0.5], ["F", "4g", 0.1567, 0.6567, 0], ["F", "8k", 0.3899, 0.8899, 0.2191]], "relaxed_in": "r²SCAN", "starting_structure": "a calculated one from the Materials Project"}, "values": {"sites": {"K1": {"Vzz_1e21_V_per_m2": -1.72, "asymmetry": 0.0, "Vzz_axis": "along c (towards a neighbouring F)", "isotope": "39K", "quadrupole_coupling_size_MHz": 2.51, "highest_NQR_line_MHz": 1.26}, "K2": {"Vzz_1e21_V_per_m2": -0.28, "asymmetry": 0.69, "Vzz_axis": "at right angles to c", "isotope": "39K", "quadrupole_coupling_size_MHz": 0.402, "highest_NQR_line_MHz": 0.217}, "Si": {"Vzz_1e21_V_per_m2": 0.28, "asymmetry": 0.81}, "F1": {"Vzz_1e21_V_per_m2": 0.39, "asymmetry": 0.0}, "F2": {"Vzz_1e21_V_per_m2": 10.4, "asymmetry": 0.04}, "F3": {"Vzz_1e21_V_per_m2": 11.3, "asymmetry": 0.1}}}, "ground_state": {"method": "r²SCAN", "program": "dft", "energy_above_hull_meV_per_atom": 0, "magnetic_order": "none"}, "notes_on_the_results": {"notes": ["Where the asymmetry is near 1, Vzz's sign and axis say little."]}, "run_times": {"this_property": ["r²SCAN single point with electric field gradients (22 atoms, 175 k-points): 14 s on 4 vCPUs (AMD EPYC)."]}}